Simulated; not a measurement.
{"formula": "Sr5Ca3Mn7TiO24", "space_group": "Cm", "property": "magnetic ground state among collinear orders", "method": {"name": "r²SCAN+U (U = 1.7 eV on Mn and 1.4 eV on Ti)", "program": "dft", "known_error": "On oxides and halides with a U in our tests, it told rightly whether a magnet has a net moment or is an antiferromagnet in 158 of 184, missed measured ordered moments by 0.3 μB on average, and gave an order to 10 of 11 that really have none. Its competing phases and elements may have used any of our builds. Put on one zero, their energies agreed within 0.13 meV per atom in nine of ten, but about one magnetic run in fifty ended in another state."}, "notes": ["The moments are spins alone, and a site's is that within a sphere whose radius is about 0.4 of its atom's shortest bond.", "A label such as Mn1 counts that element's sites, in the structure's order.", "In our tests on oxides, the gap in r²SCAN with a U missed measured ones by 0.5 eV on average, and was about as often too wide as too narrow."], "caution": "Some of these results are doubtful; see the notes after them.", "structure": {"cell": {"a": 10.765, "b": 10.693, "c": 7.544, "beta": 90.03}, "sites": [["Sr", "2a", 0, 0, 0], ["Sr", "2a", -0.0008, 0, 0.4981], ["Sr", "2a", 0.4967, 0, -0.0005], ["Sr", "4b", 0.2462, 0.2492, 0.0004], ["Ca", "2a", 0.4945, 0, 0.4972], ["Ca", "4b", 0.2486, 0.247, 0.4974], ["Mn", "2a", 0.2481, 0, 0.2522], ["Mn", "2a", 0.2481, 0, 0.7458], ["Mn", "2a", 0.7457, 0, 0.2513], ["Mn", "4b", 0.4978, 0.2489, 0.2521], ["Mn", "4b", 0.4976, 0.2491, 0.7458], ["Ti", "2a", 0.7454, 0, 0.7453], ["O", "2a", 0.2661, 0, 0.9993], ["O", "2a", 0.2283, 0, 0.4988], ["O", "2a", 0.7202, 0, 0.4945], ["O", "2a", 0.7673, 0, 0.0034], ["O", "4b", 0.1196, 0.3735, 0.7687], ["O", "4b", 0.1212, 0.3754, 0.2262], ["O", "4b", 0.123, 0.1252, 0.2333], ["O", "4b", 0.1232, 0.1251, 0.7654], ["O", "4b", 0.3693, 0.3714, 0.2797], ["O", "4b", 0.373, 0.1243, 0.2797], ["O", "4b", 0.373, 0.1243, 0.7179], ["O", "4b", 0.3721, 0.3705, 0.7218], ["O", "4b", 0.5267, 0.2448, 0.4986], ["O", "4b", 0.4772, 0.2516, 0.9996]], "relaxed_in": "r²SCAN+U (U = 1.7 eV on Mn and 1.4 eV on Ti)", "starting_structure": "a calculated one from the Materials Project"}, "values": {"magnetic_order": "ferrimagnetic", "kind_of_order_is_decided_in_this_method": false, "net_moment_μB_per_formula_unit": 3.0, "magnetisation_T": 0.081, "site_moments_μB": {"Mn1": 2.5, "Mn2": -2.5, "Mn3": 2.5, "Mn4": -2.52, "Mn5": 2.5}, "list_of_orders": [{"order": "the ground state's order (spins opposed in all of the Mn1–Mn2 pairs at 3.72 Å, all of the Mn4–Mn5 pairs at 3.73 Å, all of the Mn3–Mn4 pairs at 3.78 Å and all of the Mn4–Mn5 pairs at 3.83 Å)", "energy_meV_per_magnetic_atom": -35}, {"order": "spins opposed in none of the Mn1–Mn2 pairs at 3.72 Å, none of the Mn4–Mn5 pairs at 3.73 Å, all of the Mn3–Mn4 pairs at 3.78 Å and all of the Mn4–Mn5 pairs at 3.83 Å", "energy_meV_per_magnetic_atom": -35}, {"order": "spins opposed in none of the Mn1–Mn2 pairs at 3.72 Å, none of the Mn4–Mn5 pairs at 3.73 Å, all of the Mn3–Mn4 pairs at 3.78 Å and none of the Mn4–Mn5 pairs at 3.83 Å", "energy_meV_per_magnetic_atom": -32}, {"order": "parallel spins", "energy_meV_per_magnetic_atom": 0}]}, "ground_state": {"method": "r²SCAN+U", "program": "dft", "energy_above_hull_meV_per_atom": 38}, "notes_on_the_results": {"notes": ["By their coarse meshes of k-points, the list's energies can be several meV off.", "The magnetic order is undecided, since the lowest states are too close to rank with confidence. One of them has opposed spins and no net moment, and the values are for another. Spins are opposed in all of the Mn1–Mn2 pairs at 3.72 Å and in all of the Mn4–Mn5 pairs at 3.73 Å. The pairs that O bridges at over 140° are Mn–O–Mn at 3.72 to 3.82 Å (161 to 171°), all opposed.", "This is the lowest state found from 60 collinear starts. The list's distances and energies, per Mn, are from rougher runs with fewer k-points, on the structure relaxed from parallel spins. With the two compared states relaxed and with the full k-points, this state lies 40 meV per Mn below parallel spins. The list leaves out further states, from −32 up."]}}